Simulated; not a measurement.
{"formula": "CH2ClHgN5", "space_group": "P2_1/c", "property": "electric field gradients and quadrupole couplings", "method": {"name": "r²SCAN+rVV10", "program": "dft", "known_error": "These runs use's own PAW data, which differ from the ground state's."}, "notes": ["The gradients are for atoms at rest. Vzz is the tensor's principal value of largest size. A coupling is the size of eQVzz/h, for the isotope's tabulated quadrupole moment Q (Stone, IAEA, INDC(NDS)-0833, 2021). A site's number counts its element's sites in the structure's order.", "Spin–orbit coupling is left out, which can move the gradients at and beside Hg. In our tests it moved some heavy elements' by next to nothing, and Bi's in Bi₂Se₃ by over half.", "We haven't compared a gradient at Hg with measurement, so the known error doesn't cover it.", "Our tests had no ²H, and no ¹⁴N in a molecule. Where water or a CH₃, NH₃ or NH₄ group turns, a measured coupling is an average, and can be far smaller.", "The remaining notes are on the crystal's structure and ground state.", "The gap in r²SCAN+rVV10 is typically 20 to 30% too narrow, by our tests."], "caution": "The crystal's structure or ground state is in some doubt; see the notes after the results.", "values": {"sites": {"Hg": {"Vzz_1e21_V_per_m2": -53.9, "asymmetry": 0.06, "Vzz_axis": "towards a neighbouring N", "isotope": "201Hg", "quadrupole_coupling_size_MHz": 504, "highest_NQR_line_MHz": 252}, "C": {"Vzz_1e21_V_per_m2": 1.83, "asymmetry": 0.59}, "N1": {"Vzz_1e21_V_per_m2": 6.17, "asymmetry": 0.75, "isotope": "14N", "quadrupole_coupling_size_MHz": 3.05, "highest_NQR_line_MHz": 2.86}, "N2": {"Vzz_1e21_V_per_m2": -8.47, "asymmetry": 0.66, "isotope": "14N", "quadrupole_coupling_size_MHz": 4.18, "highest_NQR_line_MHz": 3.83}, "N3": {"Vzz_1e21_V_per_m2": 6.09, "asymmetry": 0.7, "isotope": "14N", "quadrupole_coupling_size_MHz": 3.01, "highest_NQR_line_MHz": 2.78}, "N4": {"Vzz_1e21_V_per_m2": -8.42, "asymmetry": 0.39, "isotope": "14N", "quadrupole_coupling_size_MHz": 4.16, "highest_NQR_line_MHz": 3.53}, "N5": {"Vzz_1e21_V_per_m2": -9.23, "asymmetry": 0.54, "isotope": "14N", "quadrupole_coupling_size_MHz": 4.56, "highest_NQR_line_MHz": 4.04}, "H1": {"Vzz_1e21_V_per_m2": 3.26, "asymmetry": 0.19, "isotope": "2H", "quadrupole_coupling_size_MHz": 0.225, "highest_NQR_line_MHz": 0.18}, "H2": {"Vzz_1e21_V_per_m2": 3.2, "asymmetry": 0.19, "isotope": "2H", "quadrupole_coupling_size_MHz": 0.221, "highest_NQR_line_MHz": 0.176}, "Cl": {"Vzz_1e21_V_per_m2": -4.55, "asymmetry": 0.77, "isotope": "35Cl", "quadrupole_coupling_size_MHz": 8.99, "highest_NQR_line_MHz": 4.92}}}, "structure": {"cell": {"a": 8.115, "b": 6.774, "c": 11.547, "beta": 131.05}, "sites": [["Hg", "4e", 0.0877, 0.2446, 0.1604], ["C", "4e", 0.4137, 0.7019, 0.0347], ["N", "4e", 0.2312, 0.6418, 0.005], ["N", "4e", 0.2953, 0.551, 0.1336], ["N", "4e", 0.4151, 0.1483, 0.32], ["N", "4e", 0.4208, 0.7071, 0.4364], ["N", "4e", 0.4968, 0.0543, 0.2635], ["H", "4e", 0.2862, 0.7123, 0.3231], ["H", "4e", 0.4326, 0.1746, 0.0324], ["Cl", "4e", 0.0579, 0.1547, 0.8894]], "relaxed_in": "r²SCAN+rVV10", "starting_structure": "a measured one from the Crystallography Open Database"}, "ground_state": {"method": "r²SCAN+rVV10", "program": "dft", "energy_above_hull_meV_per_atom": 268, "magnetic_order": "none"}, "notes_on_the_results": {"notes": ["Among the atoms of Hg, Vzz lies along 2 different directions.", "The remaining notes are on the crystal's structure and ground state.", "Learned potentials relaxed some other structures of this formula and put them higher, and DFT didn't calculate them, so one may still be lower."]}, "run_times": {"this_property": ["r²SCAN+rVV10 single point with electric field gradients (40 atoms, 90 k-points): 40 s on 4 vCPUs (Intel Xeon)."]}}